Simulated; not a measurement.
{"formula": "Ti3RuS6", "space_group": "R-3", "property": "magnetic ground state among collinear orders", "method": {"name": "r²SCAN", "program": "dft", "known_error": "On metals with no moment on V to Ni or in an f shell in our tests, it told rightly whether a magnet has a net moment or is an antiferromagnet in 4 of 7, gave moments to 7 of 18 that have no magnetic order, and made weak magnets' moments several times too large. Its competing phases and elements may have used one too. Put on one zero, their energies agreed within 0.13 meV per atom in nine of ten, but about one magnetic run in fifty ended in another state."}, "structure": {"cell": {"a": 5.887, "c": 17.064}, "sites": [["Ti", "3a", 0, 0, 0], ["Ti", "6c", 0, 0, 0.3296], ["Ru", "3b", 0, 0, 0.5], ["S", "18f", 0.0024, 0.3388, 0.2485]], "relaxed_in": "r²SCAN", "starting_structure": "a calculated one from the Alexandria database"}, "values": {"magnetic_order": "none", "kind_of_order_is_decided_in_this_method": true, "net_moment_μB_per_formula_unit": 0.0}, "ground_state": {"method": "r²SCAN", "program": "dft", "energy_above_hull_meV_per_atom": 0}, "notes_on_the_results": {"notes": ["No lower state came from starting with parallel or opposed spins."]}}